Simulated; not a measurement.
{"pair": "Fe–Rh", "atomic_numbers": [26, 45], "series": ["Short-range repulsion between Fe and another atom", "Short-range repulsion between Rh and another atom"], "about": "The energy of two neutral atoms as they're pushed together, over that of the separate atoms in the same method. It sets how an ion scatters and slows in plasma etching, sputtering and implantation. Each value is that of the lowest electronic state found with the nuclei at rest. A real collision can be too fast to stay in that state, and can eject electrons, and in a solid the neighbours change the last few eV.", "method": "All-electron calculations in PySCF, spin-unrestricted, with scalar relativity (spin-free X2C), Gaussian nuclei, density fitting and no spin–orbit coupling. The basis is Dyall's uncontracted all-electron triple-zeta one, to which we added even-tempered diffuse functions, and d and f functions in its gaps. It has no counterpoise correction. Of the functionals, r²SCAN is the main one, and only ωB97M-V has a term for dispersion.", "search": "At each distance r²SCAN searched the spins and the numbers of filled σ, π, δ and φ orbitals, in the like double-zeta basis, with real orbitals and the symmetry C2v. It moved one electron at a time, tried the neighbouring distances' configurations and orbitals, and tried opposite spins on the two atoms. The other methods ranked up to twelve of its configurations within 2 eV of its lowest, in that basis. Its own lowest few and each of theirs were then run in the triple-zeta basis, where each method gives its lowest. They all start from r²SCAN's orbitals, so they can miss a state that it puts higher or lacks, as where Hartree–Fock would part the two spins further, or slide into another of the same symmetry. No solution's stability was tested, so one may be a saddle point, and too high. For each free atom, up to eight within 2 eV were run in every method. A d-block atom was also run from every high-spin filling of its s and d orbitals, and of their hybrids. Under about 100 eV, Hartree–Fock then made a like search of its own for the pair, and gives the lower of its two results. MP2 and CCSD(T) weren't run on that search's states.", "correlated_methods": "CCSD(T) is unrestricted MP2 in the triple-zeta basis, plus the difference between CCSD(T) and MP2 in the double-zeta one, without its highest empty orbitals. For the pair it's the lowest over the configurations that are lowest in r²SCAN, ωB97M-V or MP2. A run with an amplitude over 0.6 has broken down, and isn't counted, for the pair or for an atom. CCSD(T) also needs the same Hartree–Fock determinant in both bases. So under 100 eV it isn't given where a jump in the difference between their MP2 correlation energies suggests otherwise, as at about 0.2% of points. MP2 and CCSD(T) correlate the outer 33 of the 71 electrons, and are given only at distances where a gap still lies between those and the rest. In MP2 tests of four heavy pairs that freeze shallow shells, that raised the repulsion by up to 4% at 20 to 110 eV, and by up to 16% at a few eV.", "formulas": "ZBL, Kr–C and Molière aren't calculations of this pair. They're the general screened Coulomb formulas that simulators of sputtering and implantation use, with the last two on Firsov's screening length, as in SDTrimSP's manual (Mutzke et al., report IPP 2019-02).", "numerical_checks": "A sample of 89 pairs was searched again, about twice as widely. Atoms with open d shells are the hardest to search, and there is one such atom in 39 of those pairs, and two in 14. Of the sample's 1845 distances, the second search was over 0.05 eV lower at 5 (at worst by 0.08 eV, for Mg–La at 2.2 Å, or 4% of its energy of 2.11 eV), and the first at 4 (at worst by 0.12 eV, for Br–Zr at 2 Å, or 7.1% of its energy of -1.67 eV). At 24 test geometries of 12 pairs, a much finer grid, exact integrals on the same density, and dropping fewer nearly dependent functions each moved r²SCAN's repulsion by at most 0.004 eV, and at most 0.7%.", "lab_check": "This sort of pair hasn't been checked against measurements, which we have only for pairs of noble gases. Pairs of noble gases missed our check against 26 curves of 14 pairs, which were fitted to the scattering of fast beams between 1954 and 1974, and mostly come from one review (Leonas, Sov. Phys. Usp. 15, 266 (1973)). At the middles of those curves, from 0.4 to 78 eV, r²SCAN's closest approach is off by a mean 5.4% (the mark was 5%, the signed mean is +3.7% and the worst 13%), CCSD(T)'s by 5.4% and the ZBL formula's by 9.7%. In its changes between pairs, of a mean 0.61 Å, r²SCAN is off by 21% (the mark was a third), with the right sign in 219 of the 222 over 0.1 Å.", "doubts": ["Some of these results are doubtful; see the notes after them."], "free_atoms_in_r²SCAN": {"Fe": {"spin": 4, "highest_filled_level_eV": -4.53}, "Rh": {"spin": 3, "highest_filled_level_eV": -4.94, "spin_in_other_methods": {"LDA": 1, "MP2": 1}}}, "energies_eV": [{"distance_Å": 0.25, "r²SCAN": 11822.9, "LDA": 11795.8, "PBE0": 11817.4, "ωB97M-V": 11823.0, "Hartree–Fock": 11838.2, "ZBL": 11873.3, "Kr–C": 11557.9, "Molière": 11623.8}, {"distance_Å": 0.3, "r²SCAN": 7578.3, "LDA": 7558.1, "PBE0": 7573.9, "ωB97M-V": 7578.1, "Hartree–Fock": 7587.3, "MP2": 7582.6, "CCSD(T)": 7583.7, "ZBL": 7669.7, "Kr–C": 7504.9, "Molière": 7833.9}, {"distance_Å": 0.35, "r²SCAN": 5086.0, "LDA": 5070.0, "PBE0": 5083.2, "ωB97M-V": 5086.5, "Hartree–Fock": 5094.3, "MP2": 5088.9, "CCSD(T)": 5090.4, "ZBL": 5173.5, "Kr–C": 5076.2, "Molière": 5524.0}, {"distance_Å": 0.4, "r²SCAN": 3535.1, "LDA": 3521.4, "PBE0": 3532.6, "ωB97M-V": 3535.4, "Hartree–Fock": 3541.5, "MP2": 3537.3, "CCSD(T)": 3538.5, "ZBL": 3609.7, "Kr–C": 3542.6, "Molière": 4020.4}, {"distance_Å": 0.45, "r²SCAN": 2524.6, "LDA": 2512.8, "PBE0": 2522.5, "ωB97M-V": 2525.1, "Hartree–Fock": 2529.9, "MP2": 2526.6, "CCSD(T)": 2527.6, "ZBL": 2587.8, "Kr–C": 2535.2, "Molière": 2993.3}, {"distance_Å": 0.5, "r²SCAN": 1853.2, "LDA": 1843.4, "PBE0": 1851.8, "ωB97M-V": 1854.1, "Hartree–Fock": 1858.9, "MP2": 1855.2, "CCSD(T)": 1856.3, "ZBL": 1896.9, "Kr–C": 1852.6, "Molière": 2266.3}, {"distance_Å": 0.6, "r²SCAN": 1005.3, "LDA": 997.5, "PBE0": 1004.3, "ωB97M-V": 1006.0, "Hartree–Fock": 1010.3, "MP2": 1005.4, "CCSD(T)": 1006.8, "ZBL": 1073.5, "Kr–C": 1040.3, "Molière": 1345.8}, {"distance_Å": 0.7, "r²SCAN": 542.1, "LDA": 536.8, "PBE0": 541.7, "ωB97M-V": 543.0, "Hartree–Fock": 546.3, "MP2": 541.8, "CCSD(T)": 543.1, "ZBL": 640.2, "Kr–C": 615.5, "Molière": 825.6}, {"distance_Å": 0.8, "r²SCAN": 305.8, "LDA": 301.6, "PBE0": 305.8, "ωB97M-V": 306.9, "Hartree–Fock": 310.5, "MP2": 305.1, "CCSD(T)": 306.8, "ZBL": 396.9, "Kr–C": 378.6, "Molière": 517.8}, {"distance_Å": 0.9, "r²SCAN": 179.2, "LDA": 175.2, "PBE0": 179.3, "ωB97M-V": 180.2, "Hartree–Fock": 184.7, "MP2": 177.7, "CCSD(T)": 180.0, "ZBL": 253.6, "Kr–C": 239.8, "Molière": 330.1}, {"distance_Å": 1.0, "r²SCAN": 106.6, "LDA": 102.8, "PBE0": 106.8, "ωB97M-V": 107.4, "Hartree–Fock": 113.3, "MP2": 104.3, "CCSD(T)": 107.2, "ZBL": 166.1, "Kr–C": 155.3, "Molière": 213.1}, {"distance_Å": 1.1, "r²SCAN": 63.13, "LDA": 59.36, "PBE0": 63.46, "ωB97M-V": 63.95, "Hartree–Fock": 70.83, "MP2": 60.11, "CCSD(T)": 63.63, "ZBL": 111.1, "Kr–C": 102.3, "Molière": 139.0}, {"distance_Å": 1.2, "r²SCAN": 36.88, "LDA": 33.15, "PBE0": 37.41, "ωB97M-V": 37.79, "Hartree–Fock": 45.61, "MP2": 33.17, "CCSD(T)": 37.33, "ZBL": 75.77, "Kr–C": 68.23, "Molière": 91.42}, {"distance_Å": 1.3, "r²SCAN": 21.3, "LDA": 17.61, "PBE0": 22.03, "ωB97M-V": 22.36, "Hartree–Fock": 30.89, "MP2": 16.9, "CCSD(T)": 21.69, "ZBL": 52.55, "Kr–C": 45.99, "Molière": 60.55}, {"distance_Å": 1.4, "r²SCAN": 11.93, "LDA": 8.506, "PBE0": 12.99, "ωB97M-V": 13.37, "Hartree–Fock": 20.75, "MP2": 7.3, "CCSD(T)": 12.58, "ZBL": 37.01, "Kr–C": 31.25, "Molière": 40.34}, {"distance_Å": 1.5, "r²SCAN": 5.775, "LDA": 2.89, "PBE0": 6.863, "ωB97M-V": 7.288, "Hartree–Fock": 14.2, "MP2": 5.961, "CCSD(T)": 6.82, "ZBL": 26.45, "Kr–C": 21.37, "Molière": 27.01}, {"distance_Å": 1.6, "r²SCAN": 2.093, "LDA": -0.645, "PBE0": 3.187, "ωB97M-V": 3.573, "Hartree–Fock": 9.799, "MP2": 0.84, "CCSD(T)": 3.059, "ZBL": 19.15, "Kr–C": 14.7, "Molière": 18.17}, {"distance_Å": 1.8, "r²SCAN": -1.751, "LDA": -4.2, "PBE0": -0.625, "ωB97M-V": -0.24, "Hartree–Fock": 4.499, "MP2": -1.056, "CCSD(T)": -0.968, "ZBL": 10.39, "Kr–C": 7.046, "Molière": 8.313}, {"distance_Å": 2.0, "r²SCAN": -2.809, "LDA": -5.111, "PBE0": -1.618, "ωB97M-V": -1.379, "Hartree–Fock": 2.014, "MP2": -1.523, "CCSD(T)": -2.026, "ZBL": 5.867, "Kr–C": 3.423, "Molière": 3.851}], "closest_approach": {"about": "The turning point of a head-on collision with that energy in the centre-of-mass frame, by interpolating each method's energies.", "values": [{"energy_eV": 1, "distance_Å": {"r²SCAN": 1.64, "LDA": 1.547, "PBE0": 1.685, "ωB97M-V": 1.707, "MP2": 1.593, "CCSD(T)": 1.675, "ZBL": 2.689, "Kr–C": 2.348, "Molière": 2.357}, "formulas'_errors_in_%_of_r²SCAN's_distance": {"ZBL": 64.0, "Kr–C": 43.2, "Molière": 43.7}, "of_the_methods_but_Hartree–Fock": {"spread_in_%_of_r²SCAN's_distance": 9.7, "against_ZBL": "all stop the atoms closer together"}}, {"energy_eV": 3, "distance_Å": {"r²SCAN": 1.571, "LDA": 1.497, "PBE0": 1.606, "ωB97M-V": 1.62, "Hartree–Fock": 1.902, "MP2": 1.551, "CCSD(T)": 1.602, "ZBL": 2.25, "Kr–C": 2.037, "Molière": 2.066}, "formulas'_errors_in_%_of_r²SCAN's_distance": {"ZBL": 43.2, "Kr–C": 29.7, "Molière": 31.5}, "of_the_methods_but_Hartree–Fock": {"spread_in_%_of_r²SCAN's_distance": 7.8, "against_ZBL": "all stop the atoms closer together"}}, {"energy_eV": 10, "distance_Å": {"r²SCAN": 1.427, "LDA": 1.38, "PBE0": 1.443, "ωB97M-V": 1.45, "Hartree–Fock": 1.595, "MP2": 1.356, "CCSD(T)": 1.439, "ZBL": 1.813, "Kr–C": 1.704, "Molière": 1.752}, "formulas'_errors_in_%_of_r²SCAN's_distance": {"ZBL": 27.1, "Kr–C": 19.4, "Molière": 22.8}, "of_the_methods_but_Hartree–Fock": {"spread_in_%_of_r²SCAN's_distance": 6.6, "against_ZBL": "all stop the atoms closer together"}}, {"energy_eV": 30, "distance_Å": {"r²SCAN": 1.238, "LDA": 1.216, "PBE0": 1.242, "ωB97M-V": 1.244, "Hartree–Fock": 1.307, "MP2": 1.216, "CCSD(T)": 1.24, "ZBL": 1.462, "Kr–C": 1.411, "Molière": 1.474}, "formulas'_errors_in_%_of_r²SCAN's_distance": {"ZBL": 18.1, "Kr–C": 13.9, "Molière": 19.0}, "of_the_methods_but_Hartree–Fock": {"spread_in_%_of_r²SCAN's_distance": 2.3, "against_ZBL": "all stop the atoms closer together"}}, {"energy_eV": 100, "distance_Å": {"r²SCAN": 1.012, "LDA": 1.005, "PBE0": 1.013, "ωB97M-V": 1.014, "Hartree–Fock": 1.026, "MP2": 1.008, "CCSD(T)": 1.013, "ZBL": 1.127, "Kr–C": 1.105, "Molière": 1.178}, "formulas'_errors_in_%_of_r²SCAN's_distance": {"ZBL": 11.3, "Kr–C": 9.2, "Molière": 16.4}, "of_the_methods_but_Hartree–Fock": {"spread_in_%_of_r²SCAN's_distance": 0.9, "against_ZBL": "all stop the atoms closer together"}}, {"energy_eV": 300, "distance_Å": {"r²SCAN": 0.804, "LDA": 0.801, "PBE0": 0.803, "ωB97M-V": 0.804, "Hartree–Fock": 0.806, "MP2": 0.803, "CCSD(T)": 0.804, "ZBL": 0.862, "Kr–C": 0.85, "Molière": 0.922}, "formulas'_errors_in_%_of_r²SCAN's_distance": {"ZBL": 7.3, "Kr–C": 5.8, "Molière": 14.7}, "of_the_methods_but_Hartree–Fock": {"spread_in_%_of_r²SCAN's_distance": 0.4, "against_ZBL": "all stop the atoms closer together"}}, {"energy_eV": 1000, "distance_Å": {"r²SCAN": 0.601, "LDA": 0.6, "PBE0": 0.601, "ωB97M-V": 0.601, "Hartree–Fock": 0.602, "MP2": 0.601, "CCSD(T)": 0.601, "ZBL": 0.613, "Kr–C": 0.607, "Molière": 0.66}, "formulas'_errors_in_%_of_r²SCAN's_distance": {"ZBL": 2.1, "Kr–C": 1.1, "Molière": 9.9}, "of_the_methods_but_Hartree–Fock": {"spread_in_%_of_r²SCAN's_distance": 0.3, "against_ZBL": "all stop the atoms closer together"}}, {"energy_eV": 3000, "distance_Å": {"r²SCAN": 0.4239, "LDA": 0.4232, "PBE0": 0.4238, "ωB97M-V": 0.4239, "Hartree–Fock": 0.4242, "MP2": 0.424, "CCSD(T)": 0.424, "ZBL": 0.4273, "Kr–C": 0.4244, "Molière": 0.4496}, "formulas'_errors_in_%_of_r²SCAN's_distance": {"ZBL": 0.8, "Kr–C": 0.1, "Molière": 6.1}, "of_the_methods_but_Hartree–Fock": {"spread_in_%_of_r²SCAN's_distance": 0.2, "against_ZBL": "all stop the atoms closer together"}}]}, "momentum_transfer_cross_section": {"about": "The classical scattering integral of 1 − cos θ over the impact area, at that energy in the centre-of-mass frame, by our own quadrature. A calculated curve counts only where it's positive, so the pair's attraction is left out. The nuclear stopping is the energy that the moving atom loses to one at rest, integrated over the impact area, and so is that area times half its loss in a head-on collision. It's for the elements' mean masses, and leaves out electronic stopping.", "values": [{"energy_eV": 100, "area_Å²": {"r²SCAN": 3.68, "LDA": 3.62, "PBE0": 3.68, "ωB97M-V": 3.69, "MP2": 3.62, "CCSD(T)": 3.68, "ZBL": 4.67, "Kr–C": 4.47, "Molière": 5.0}, "formulas'_errors_in_%_of_r²SCAN's_area": {"ZBL": 26.9, "Kr–C": 21.4, "Molière": 36.0}, "nuclear_stopping": {"Fe on Rh": {"energy_in_the_laboratory_eV": 154, "eV_Å²": {"r²SCAN": 259.0, "ZBL": 329.0}}, "Rh on Fe": {"energy_in_the_laboratory_eV": 284, "eV_Å²": {"r²SCAN": 477.0, "ZBL": 606.0}}}}, {"energy_eV": 300, "area_Å²": {"r²SCAN": 2.39, "LDA": 2.37, "PBE0": 2.39, "ωB97M-V": 2.39, "MP2": 2.39, "CCSD(T)": 2.39, "ZBL": 2.8, "Kr–C": 2.73, "Molière": 3.17}, "formulas'_errors_in_%_of_r²SCAN's_area": {"ZBL": 17.4, "Kr–C": 14.2, "Molière": 32.6}, "nuclear_stopping": {"Fe on Rh": {"energy_in_the_laboratory_eV": 463, "eV_Å²": {"r²SCAN": 504.0, "ZBL": 592.0}}, "Rh on Fe": {"energy_in_the_laboratory_eV": 853, "eV_Å²": {"r²SCAN": 929.0, "ZBL": 1090.0}}}}, {"energy_eV": 1000, "area_Å²": {"r²SCAN": 1.37, "LDA": 1.36, "PBE0": 1.37, "ωB97M-V": 1.37, "MP2": 1.37, "CCSD(T)": 1.37, "ZBL": 1.48, "Kr–C": 1.45, "Molière": 1.72}, "formulas'_errors_in_%_of_r²SCAN's_area": {"ZBL": 8.0, "Kr–C": 5.8, "Molière": 25.5}, "nuclear_stopping": {"Fe on Rh": {"energy_in_the_laboratory_eV": 1543, "eV_Å²": {"r²SCAN": 962.0, "ZBL": 1040.0}}, "Rh on Fe": {"energy_in_the_laboratory_eV": 2843, "eV_Å²": {"r²SCAN": 1770.0, "ZBL": 1920.0}}}}, {"energy_eV": 3000, "area_Å²": {"r²SCAN": 0.737, "LDA": 0.735, "PBE0": 0.737, "ωB97M-V": 0.737, "MP2": 0.738, "CCSD(T)": 0.738, "ZBL": 0.75, "Kr–C": 0.739, "Molière": 0.856}, "formulas'_errors_in_%_of_r²SCAN's_area": {"ZBL": 1.7, "Kr–C": 0.2, "Molière": 16.1}, "nuclear_stopping": {"Fe on Rh": {"energy_in_the_laboratory_eV": 4628, "eV_Å²": {"r²SCAN": 1560.0, "ZBL": 1580.0}}, "Rh on Fe": {"energy_in_the_laboratory_eV": 8528, "eV_Å²": {"r²SCAN": 2870.0, "ZBL": 2920.0}}}}]}, "electronic_states": {"about": "In r²SCAN. The screening is the energy as a share of the bare nuclei's repulsion. The spin is the excess of electrons with one spin over those with the other, or 2S. Where S² is well over S(S + 1), the determinant mixes several spin states, and its spin needn't be the true ground state's. Other methods' spins are given where their lowest configuration's differs. A dipole is positive if the second atom's end is. The next configuration's energy is over the lowest's, and is given only where one that was run lies within 1 eV. It has to differ in its numbers of σ, π, δ or φ electrons, or of doubly filled orbitals.", "values": [{"distance_Å": 0.25, "screening": 0.175, "electrons": "29 σ, 28 π, 12 δ, 2 φ", "spin": 3, "S²": 3.76, "highest_filled_level_eV": -1.73, "dipole_D": -2.12, "starts_tried": 17}, {"distance_Å": 0.3, "screening": 0.135, "electrons": "30 σ, 29 π, 12 δ", "spin": 1, "S²": 0.75, "highest_filled_level_eV": -3.19, "dipole_D": 0.02, "starts_tried": 12}, {"distance_Å": 0.35, "screening": 0.106, "electrons": "29 σ, 30 π, 12 δ", "spin": 3, "S²": 3.75, "highest_filled_level_eV": -4.18, "dipole_D": 1.54, "next_configuration_eV": 0.69, "starts_tried": 13}, {"distance_Å": 0.4, "screening": 0.0839, "electrons": "29 σ, 30 π, 12 δ", "spin": 3, "S²": 3.75, "highest_filled_level_eV": -4.99, "dipole_D": 1.43, "starts_tried": 11}, {"distance_Å": 0.45, "screening": 0.0674, "electrons": "29 σ, 30 π, 12 δ", "spin": 3, "S²": 3.76, "highest_filled_level_eV": -5.04, "dipole_D": 1.59, "starts_tried": 12}, {"distance_Å": 0.5, "screening": 0.055, "electrons": "29 σ, 30 π, 12 δ", "spin": 3, "S²": 3.76, "highest_filled_level_eV": -4.76, "dipole_D": 2.46, "starts_tried": 15}, {"distance_Å": 0.6, "screening": 0.0358, "electrons": "30 σ, 29 π, 12 δ", "spin": 1, "S²": 0.77, "highest_filled_level_eV": -3.67, "dipole_D": -0.37, "spin_in_other_methods": {"Hartree–Fock": 3}, "next_configuration_eV": 0.16, "starts_tried": 18}, {"distance_Å": 0.7, "screening": 0.0225, "electrons": "30 σ, 30 π, 11 δ", "spin": 3, "S²": 3.8, "highest_filled_level_eV": -4.31, "dipole_D": -0.14, "next_configuration_eV": 0.56, "starts_tried": 27}, {"distance_Å": 0.8, "screening": 0.0145, "electrons": "30 σ, 30 π, 11 δ", "spin": 3, "S²": 3.84, "highest_filled_level_eV": -4.41, "dipole_D": -0.2, "next_configuration_eV": 0.5, "starts_tried": 23}, {"distance_Å": 0.9, "screening": 0.00957, "electrons": "30 σ, 30 π, 11 δ", "spin": 3, "S²": 3.89, "highest_filled_level_eV": -4.47, "dipole_D": -0.15, "spin_in_other_methods": {"LDA": 1, "PBE0": 1, "ωB97M-V": 1, "MP2": 1, "CCSD(T)": 1}, "next_configuration_eV": 0.07, "starts_tried": 19}, {"distance_Å": 1.0, "screening": 0.00633, "electrons": "30 σ, 29 π, 12 δ", "spin": 1, "S²": 0.85, "highest_filled_level_eV": -3.55, "dipole_D": -0.54, "next_configuration_eV": 0.12, "starts_tried": 20}, {"distance_Å": 1.1, "screening": 0.00412, "electrons": "31 σ, 28 π, 12 δ", "spin": 1, "S²": 0.76, "highest_filled_level_eV": -3.69, "dipole_D": -0.25, "next_configuration_eV": 0.09, "starts_tried": 19}, {"distance_Å": 1.2, "screening": 0.00263, "electrons": "31 σ, 28 π, 12 δ", "spin": 1, "S²": 0.76, "highest_filled_level_eV": -3.75, "dipole_D": -0.17, "next_configuration_eV": 0.27, "starts_tried": 34}, {"distance_Å": 1.3, "screening": 0.00164, "electrons": "31 σ, 28 π, 12 δ", "spin": 1, "S²": 0.76, "highest_filled_level_eV": -3.8, "dipole_D": -0.11, "next_configuration_eV": 0.23, "starts_tried": 36}, {"distance_Å": 1.4, "screening": 0.000992, "electrons": "30 σ, 30 π, 11 δ", "spin": 3, "S²": 3.89, "highest_filled_level_eV": -3.7, "dipole_D": 0.71, "spin_in_other_methods": {"LDA": 1, "PBE0": 1, "ωB97M-V": 1, "MP2": 1, "CCSD(T)": 1}, "next_configuration_eV": 0.17, "starts_tried": 43}, {"distance_Å": 1.5, "screening": 0.000514, "electrons": "30 σ, 30 π, 11 δ", "spin": 3, "S²": 3.84, "highest_filled_level_eV": -3.85, "dipole_D": 0.52, "spin_in_other_methods": {"MP2": 1}, "next_configuration_eV": 0.52, "starts_tried": 38}, {"distance_Å": 1.6, "screening": 0.000199, "electrons": "30 σ, 30 π, 11 δ", "spin": 3, "S²": 3.82, "highest_filled_level_eV": -3.77, "dipole_D": 0.44, "spin_in_other_methods": {"MP2": 1}, "next_configuration_eV": 0.12, "starts_tried": 46}, {"distance_Å": 1.8, "screening": -0.000187, "electrons": "31 σ, 30 π, 10 δ", "spin": 5, "S²": 8.81, "highest_filled_level_eV": -4.44, "dipole_D": 0.06, "next_configuration_eV": 0.53, "starts_tried": 39}, {"distance_Å": 2.0, "screening": -0.000333, "electrons": "31 σ, 30 π, 10 δ", "spin": 5, "S²": 8.84, "highest_filled_level_eV": -4.35, "dipole_D": 0.03, "next_configuration_eV": 0.64, "starts_tried": 54}]}, "convergence_with_the_basis": [{"distance_Å": 0.45, "r²SCAN_eV": {"double_zeta": 2561.1, "triple_zeta": 2524.6, "quadruple_zeta": 2519.0}, "triple_over_quadruple_in_%": 0.2}, {"distance_Å": 0.8, "r²SCAN_eV": {"double_zeta": 311.5, "triple_zeta": 305.8, "quadruple_zeta": 304.8}, "triple_over_quadruple_in_%": 0.4}, {"distance_Å": 1.2, "r²SCAN_eV": {"double_zeta": 38.05, "triple_zeta": 36.88, "quadruple_zeta": 36.75}, "triple_over_quadruple_in_%": 0.3}, {"distance_Å": 1.6, "r²SCAN_eV": {"double_zeta": 2.252, "triple_zeta": 2.093, "quadruple_zeta": 2.086}, "triple_over_quadruple_in_%": 0.3}], "against_VASP": {"about": "How close VASP's PAW files can come. These are other runs than those above: r²SCAN without spin and with Fermi smearing of 0.3 eV, for the pair and its atoms, so that both codes treat spin and occupations alike. The values are free energies. VASP had its PBE-made files, a cubic box of 11 Å and the stated cutoff. Its error is against PySCF with all electrons, and includes those of its frozen cores, its overlapping spheres, its cutoff and its box, and that of PySCF's basis. The box's reached 3.5% in tests with Cs, at 3 eV. VASP's error is given as a percentage only where the all-electron repulsion is over 3 eV. A null is a run that didn't converge or finish, as VASP's may not where its spheres overlap far.", "values": [{"distance_Å": 0.9, "all_electrons_eV": 175.7, "VASP_eV": {"Fe and Rh at 400 eV": 52.54, "Fe_pv and Rh_pv at 400 eV": 183.7, "Fe_sv_GW and Rh_sv_GW at 900 eV": 242.1}, "error_in_%": {"Fe and Rh at 400 eV": -70.1, "Fe_pv and Rh_pv at 400 eV": 4.5, "Fe_sv_GW and Rh_sv_GW at 900 eV": 37.8}}, {"distance_Å": 1.0, "all_electrons_eV": 103.0, "VASP_eV": {"Fe and Rh at 400 eV": 25.07, "Fe_pv and Rh_pv at 400 eV": 99.71, "Fe_sv_GW and Rh_sv_GW at 900 eV": 132.2}, "error_in_%": {"Fe and Rh at 400 eV": -75.7, "Fe_pv and Rh_pv at 400 eV": -3.2, "Fe_sv_GW and Rh_sv_GW at 900 eV": 28.3}}, {"distance_Å": 1.1, "all_electrons_eV": 59.65, "VASP_eV": {"Fe and Rh at 400 eV": 11.54, "Fe_pv and Rh_pv at 400 eV": 54.11, "Fe_sv_GW and Rh_sv_GW at 900 eV": 71.96}, "error_in_%": {"Fe and Rh at 400 eV": -80.7, "Fe_pv and Rh_pv at 400 eV": -9.3, "Fe_sv_GW and Rh_sv_GW at 900 eV": 20.6}}, {"distance_Å": 1.2, "all_electrons_eV": 33.48, "VASP_eV": {"Fe and Rh at 400 eV": 5.605, "Fe_pv and Rh_pv at 400 eV": 29.97, "Fe_sv_GW and Rh_sv_GW at 900 eV": 38.65}, "error_in_%": {"Fe and Rh at 400 eV": -83.3, "Fe_pv and Rh_pv at 400 eV": -10.5, "Fe_sv_GW and Rh_sv_GW at 900 eV": 15.4}}, {"distance_Å": 1.3, "all_electrons_eV": 17.83, "VASP_eV": {"Fe and Rh at 400 eV": 2.89, "Fe_pv and Rh_pv at 400 eV": 16.82, "Fe_sv_GW and Rh_sv_GW at 900 eV": 19.91}, "error_in_%": {"Fe and Rh at 400 eV": -83.8, "Fe_pv and Rh_pv at 400 eV": -5.7, "Fe_sv_GW and Rh_sv_GW at 900 eV": 11.7}}, {"distance_Å": 1.4, "all_electrons_eV": 8.503, "VASP_eV": {"Fe and Rh at 400 eV": 1.197, "Fe_pv and Rh_pv at 400 eV": 9.101, "Fe_sv_GW and Rh_sv_GW at 900 eV": 9.271}, "error_in_%": {"Fe and Rh at 400 eV": -85.9, "Fe_pv and Rh_pv at 400 eV": 7.0, "Fe_sv_GW and Rh_sv_GW at 900 eV": 9.0}}, {"distance_Å": 1.5, "all_electrons_eV": 2.946, "VASP_eV": {"Fe and Rh at 400 eV": -0.273, "Fe_pv and Rh_pv at 400 eV": 4.133, "Fe_sv_GW and Rh_sv_GW at 900 eV": 3.223}}, {"distance_Å": 1.6, "all_electrons_eV": -0.353, "VASP_eV": {"Fe and Rh at 400 eV": -1.623, "Fe_pv and Rh_pv at 400 eV": 0.745, "Fe_sv_GW and Rh_sv_GW at 900 eV": -0.239}}, {"distance_Å": 1.8, "all_electrons_eV": -3.304, "VASP_eV": {"Fe and Rh at 400 eV": -3.478, "Fe_pv and Rh_pv at 400 eV": -2.91, "Fe_sv_GW and Rh_sv_GW at 900 eV": -3.268}}, {"distance_Å": 2.0, "all_electrons_eV": -3.924, "VASP_eV": {"Fe and Rh at 400 eV": -3.966, "Fe_pv and Rh_pv at 400 eV": -3.841, "Fe_sv_GW and Rh_sv_GW at 900 eV": -3.908}}, {"distance_Å": 2.2, "all_electrons_eV": -3.659, "VASP_eV": {"Fe and Rh at 400 eV": -3.673, "Fe_pv and Rh_pv at 400 eV": -3.635, "Fe_sv_GW and Rh_sv_GW at 900 eV": -3.648}}]}, "notes_on_the_results": {"doubts": ["At 1.5, 1.8, 2 Å a coupled-cluster amplitude is over 0.25, so one determinant describes the pair poorly, and MP2 and CCSD(T) are less sure there.", "At 1.2, 1.3, 1.4, 1.6 Å MP2 is over 1.5 eV and over 10% from CCSD(T), so its second order isn't enough there."]}, "run_times": ["a free atom's levels in PySCF, in r²SCAN and then Hartree–Fock, to choose its frozen core, 2 runs (1 atoms): 9 to 23 s each on 16 vCPUs (AMD EPYC).", "all-electron runs of a free atom in PySCF: a search of its configurations in r²SCAN, and then LDA, PBE0, ωB97M-V, Hartree–Fock, MP2 and CCSD(T), 2 runs (1 atoms): 110 to 159 s each on 16 vCPUs (Intel Xeon).", "all-electron runs of the pair at each distance in PySCF: a search of its configurations in r²SCAN, and then LDA, PBE0, ωB97M-V, Hartree–Fock, MP2 and CCSD(T) (2 atoms): 7,728 s on 32 vCPUs (AMD EPYC).", "a search of the pair's configurations, in all-electron Hartree–Fock in PySCF (2 atoms): 1,756 s on 16 vCPUs (AMD EPYC).", "all-electron runs of a free atom in PySCF, from each high-spin filling of its s and d orbitals: r²SCAN, LDA, PBE0, ωB97M-V, Hartree–Fock, MP2 and CCSD(T), 2 runs (1 atoms): 98 to 159 s each on 16 vCPUs (AMD EPYC).", "all-electron r²SCAN single points without spin in PySCF, of the pair and its atoms (2 atoms): 268 s on 16 vCPUs (AMD EPYC)."]}